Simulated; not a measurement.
{"formula": "Pt2GaAl3", "space_group": "Pmc2_1", "property": "plasma frequency and Fermi velocity", "method": {"name": "r²SCAN", "program": "The DFT code and BoltzTraP2 26.3.1", "known_error": "In our tests on 28 metals, its plasma frequencies missed the measured ones by 13% in the median and were mostly too high, most of all in the magnets Fe and FeSn, at 1.7 and 2.6 times the measured."}, "notes": ["BoltzTraP2 interpolated the bands from 3332 irreducible k-points. The sums over the Fermi surface are at 300 K, without spin–orbit coupling. The plasma frequency is Drude's, unscreened. All electrons are taken to have one mean free path λ, which isn't calculated. Correlations that make electrons heavier are left out."], "values": {"plasma_frequency_eV": 5.23, "rms_fermi_velocity_1e5_m_per_s": 7.22, "resistivity_times_mean_free_path_1e-16_ohm_m2": 14.4, "lowest_plasma_frequency_eV": 4.96, "highest_plasma_frequency_eV": 5.63, "resistivity_times_mean_free_path_along_best_axis_1e-16_ohm_m2": 13.2, "resistivity_times_mean_free_path_along_worst_axis_1e-16_ohm_m2": 17.0}, "structure": {"cell": {"a": 3.934, "b": 7.981, "c": 5.95}, "sites": [["Pt", "2a", 0, 0.0984, 0], ["Pt", "2b", 0.5, 0.3943, 0.4857], ["Ga", "2a", 0, 0.4085, 0.8024], ["Al", "2a", 0, 0.2085, 0.3967], ["Al", "2b", 0.5, 0.0859, 0.6859], ["Al", "2b", 0.5, 0.2921, 0.0861]], "relaxed_in": "r²SCAN", "starting_structure": "a calculated one from the Alexandria database"}, "ground_state": {"method": "r²SCAN", "program": "dft", "energy_above_hull_meV_per_atom": 124, "magnetic_order": "none"}, "notes_on_the_results": {"notes": ["The plasma frequency is 5.63 eV along a, 5.06 along c and 4.96 along b, with a root mean square of 5.23. On their own k-mesh, these sums have 0.31 states per eV and atom at the Fermi level.", "The resistivity times λ is 13.2 × 10⁻¹⁶ Ω m² along a, 13.4 along c and 17.0 along b, with a harmonic mean of 14.4."]}, "run_times": {"this_property": ["r²SCAN single point with band energies, 11 runs (12 atoms, 240 k-points): from 12 s (bands at 84 k-points) to 45 s (bands at 1,110 k-points) on 16 vCPUs, summing to 4.6 min.", "BoltzTraP2, band interpolation and Boltzmann transport, 4 runs (12 atoms): from 15 s (9 bands, 192 irreducible k-points) to 23 s (9 bands, 1,278 irreducible k-points) on 4 vCPUs (AMD EPYC), summing to 77 s.", "BoltzTraP2, band interpolation and Boltzmann transport (12 atoms, 9 bands, 3,332 irreducible k-points): 60 s on 32 vCPUs (AMD EPYC).", "Together these used 1.9 vCPU-hours."]}}